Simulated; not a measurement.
{"formula": "La2Pd4Al3Si", "space_group": "P-4m2", "property": "electric field gradients and quadrupole couplings", "method": {"name": "r²SCAN", "program": "our DFT code", "known_error": "In our tests on 74 crystals, 83 quadrupole couplings of various elements lay typically 10% from the measured ones, and within 25% four times in five, though small ones can be far off."}, "notes": ["The gradients are for atoms at rest. Vzz is the tensor's principal value of largest size. A coupling is the size of eQVzz/h, for the isotope's tabulated quadrupole moment Q (Stone, IAEA, INDC(NDS)-0833, 2021). A site's number counts its element's sites in the structure's order."], "caution": "Some of these results are doubtful; see the notes after them.", "values": {"sites": {"La": {"Vzz_1e21_V_per_m2": 3.63, "asymmetry": 0.22, "isotope": "139La", "quadrupole_coupling_size_MHz": 18.1, "highest_NQR_line_MHz": 3.86}, "Pd1": {"Vzz_1e21_V_per_m2": 5.48, "asymmetry": 0.0, "isotope": "105Pd", "quadrupole_coupling_size_MHz": 87.4, "highest_NQR_line_MHz": 26.2}, "Pd2": {"Vzz_1e21_V_per_m2": 5.82, "asymmetry": 0.0, "isotope": "105Pd", "quadrupole_coupling_size_MHz": 92.9, "highest_NQR_line_MHz": 27.9}, "Pd3": {"Vzz_1e21_V_per_m2": 4.56, "asymmetry": 0.83, "isotope": "105Pd", "quadrupole_coupling_size_MHz": 72.7, "highest_NQR_line_MHz": 19.8}, "Al1": {"Vzz_1e21_V_per_m2": -1.5, "asymmetry": 0.0, "Vzz_axis": "along c", "isotope": "27Al", "quadrupole_coupling_size_MHz": 5.33, "highest_NQR_line_MHz": 1.6}, "Al2": {"Vzz_1e21_V_per_m2": -0.63, "asymmetry": 0.3, "Vzz_axis": "along c (towards a neighbouring Pd)", "isotope": "27Al", "quadrupole_coupling_size_MHz": 2.23, "highest_NQR_line_MHz": 0.658}, "Si": {"Vzz_1e21_V_per_m2": -2.16, "asymmetry": 0.0}}}, "structure": {"cell": {"a": 4.392, "c": 10.047}, "sites": [["La", "2g", 0, 0.5, 0.2545], ["Pd", "1a", 0, 0, 0], ["Pd", "1b", 0.5, 0.5, 0], ["Pd", "2g", 0, 0.5, 0.6233], ["Al", "1c", 0.5, 0.5, 0.5], ["Al", "2g", 0, 0.5, 0.8777], ["Si", "1d", 0, 0, 0.5]], "relaxed_in": "r²SCAN", "starting_structure": "a calculated one from the Alexandria database"}, "ground_state": {"method": "r²SCAN", "program": "our DFT code", "energy_above_hull_meV_per_atom": 39, "magnetic_order": "none"}, "notes_on_the_results": {"notes": ["By Löwdin's projections, Al1's p orbital along the axis of Vzz holds 0.80 electrons, and the two across it 0.68 each on average; Al2's p orbital along the axis of Vzz holds 0.78 electrons, and the two across it 0.73 each on average. These counts move charge from anions to cations, so they compare only between sites with like neighbours, and to about 0.03 electron. In our tests an imbalance of under 0.2 electron followed the gradient poorly.", "The gradient at Pd1, Pd2 and Pd3 is what is left of large parts that cancel. In our repeats of gradients over 0.3 × 10²¹ V/m² that passed our other checks, our DFT code's and VASP's sizes differed by over a quarter at 3 of 36 sites of Pd and 12 of 55 of Pt.", "At La, Pd1, Pd2, Pd3 and Si, a coarser mesh of k-points may change the gradient by up to a quarter, or by 0.04 × 10²¹ V/m² where it is small.", "Where the asymmetry is near 1, Vzz's sign and axis say little."]}, "run_times": {"this_property": ["Our DFT code, r²SCAN single point with electric field gradients (10 atoms, 2,028 k-points): 26 s on 16 vCPUs (AMD EPYC).", "Our DFT code, r²SCAN single point with electric field gradients (10 atoms, 968 k-points): 55 s on 4 vCPUs (AMD EPYC).", "Our DFT code, r²SCAN single point (10 atoms, 486 k-points): 46 s on 4 vCPUs (AMD EPYC).", "Together these used 14 vCPU-minutes."]}}